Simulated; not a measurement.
{"formula": "Y2CuSe4", "space_group": "P2_1/m", "property": "orbital make-up of the electronic states", "method": {"name": "r²SCAN, with Löwdin's projections of the states", "program": "our DFT code", "known_error": "In our tests on 61 crystals, our DFT code and VASP agreed within 0.05 eV on a centre and 1 point on a share nine times in ten, but another choice of orbitals often changes a share by 10 to 60% of itself, and typically moves a centre by 0.1 eV, or by 0.3 for an early metal's d and 0.7 for a metal's p."}, "notes": ["Our DFT code projects the states on free atoms' orbitals, made orthogonal by Löwdin's method, and our own script averages over energy, so counts and shares are approximate.", "A shell's centre is the mean energy of the middle 80% of its filled states, over all its element's atoms, and its marks are the means around their 10% and 90% points. Its count includes its share of the bonds, so a formally empty shell has one too.", "Energies are from the Fermi level, and states are counted down to −12 eV, or −17 for Y 4d and Se 4p. A shell may have gaps between its marks, so its centre is a mean and needn't be a level. Weight in a distant band can pull a mark far out, and the centre too.", "Densities of states are of both spins, and are converged to about 5%, except beside narrow peaks and in dips. Those at the Fermi level are averaged over about 0.1 eV, so beside a steep edge they take in its tail.", "The rest of the states lies in shells that aren't named, such as most elements' outer s, or in no orbital, as between the atoms. Most metals' empty p shells aren't projected on, so their neighbours' counts and shares take in part of that weight.", "The d shell of Y is wide enough to take in part of the neighbours' states, so its weight in the filled states and at the Fermi level can be too high.", "These states are calculated without spin–orbit coupling, which would split Se 4p."], "structure": {"cell": {"a": 6.965, "b": 5.867, "c": 8.042, "beta": 106.73}, "sites": [["Y", "2e", 0.2309, 0.25, 0.4313], ["Y", "2e", 0.239, 0.25, 0.9353], ["Cu", "2e", 0.7599, 0.25, 0.3159], ["Se", "2e", 0.9308, 0.25, 0.1022], ["Se", "2e", 0.933, 0.25, 0.6141], ["Se", "4f", 0.4856, 0.5093, 0.2461]], "relaxed_in": "r²SCAN", "starting_structure": "a calculated one from the Alexandria database"}, "values": {"filled_shells": {"Y 4d": {"electrons_per_atom": 1.8, "centre_eV": null, "lower_mark_eV": null, "upper_mark_eV": -1.7}, "Cu 3d": {"electrons_per_atom": 9.7, "centre_eV": -3.03, "lower_mark_eV": -4.5, "upper_mark_eV": -1.6}, "Se 4p": {"electrons_per_atom": 4.7, "centre_eV": -3.71, "lower_mark_eV": -5.8, "upper_mark_eV": -1.6}}, "states_at_the_fermi_level_per_eV_per_atom": 0.07, "mean_states_per_eV_per_atom_in_ranges_from_the_fermi_level": {"−1.5 to 0 eV": 0.25, "−0.3 to 0 eV": 0.076, "0 to 0.3 eV": 0.076, "0 to 1.5 eV": 0.18}, "shares_at_the_fermi_level_percent": {"Se 4p": 74, "Cu 3d": 11, "Y 4d": 8, "the rest": 8}, "states_at_the_fermi_level_per_eV_per_atom_of_its_element": {"Y 4d": 0.019, "Cu 3d": 0.053, "Se 4p": 0.09}}, "ground_state": {"method": "r²SCAN", "program": "our DFT code", "energy_above_hull_meV_per_atom": 86, "magnetic_order": "none"}, "notes_on_the_results": {"notes": ["Part of Y 4d lies far down, among the s bands, which pull its lower mark down to −12.1 eV, and can pull its centre too, which comes out at −4.31 eV, so neither is given as a value.", "Within 1.5 eV of the Fermi level the density of states, per eV and atom and averaged over about 0.1 eV, is highest (0.83) at the lower end of that range. Within 1.5 eV of the Fermi level it is lowest (0.070) at the Fermi level."]}, "run_times": {"this_property": ["Our DFT code, r²SCAN single point with density of states (14 atoms, 180 k-points, 990-point k-mesh for the density of states): 73 s on 16 vCPUs (AMD EPYC)."]}}